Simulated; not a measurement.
{"formula": "Cs3YTh2Te6", "space_group": "C2/m", "property": "relaxed structure and formation energy", "method": {"name": "r²SCAN+rVV10", "program": "our DFT code"}, "notes": ["A learned potential took the relaxation's first steps, and DFT finished it. No distortion of lower symmetry was looked for, except any that an order of spins or orbitals brings, so the crystal may be unstable against one.", "The values with spin–orbit coupling rest on a further run, with no atom moved. All the others leave it out. In our tests on ThN and ThTe, the coupling raised the formation energy by 0.01 eV per atom in our DFT code, but by 0.06 and 0.03 in VASP.", "The hull is built from a list of measured and predicted phases of these elements, in the same method. Most of those were relaxed by a learned potential and then loosely by DFT, which in a few left the potential's cell as it was.", "In our tests the cohesive energies of 22 transition metals missed by 0.4 eV per atom on average, and a compound carries its elements' errors in proportion.", "In our tests the cohesive energies of Th to Cm missed by up to 1 eV per atom.", "The states at the Fermi level are averaged over about 0.1 eV.", "A label such as Cs1 counts that element's sites, in the structure's order.", "The formation energy is relative to bcc Cs, hcp Y (ferromagnetic in r²SCAN+rVV10, unlike the real metal; the moments lower that metal by about 40 meV per Y atom), fcc Th and trigonal Te.", "Our list of phases has no other structure of this formula, so none was compared.", "Thorium has no stable isotope, so this crystal is radioactive."], "structure": {"cell": {"a": 7.788, "b": 13.479, "c": 9.366, "beta": 106.08}, "sites": [["Cs", "2a", 0, 0, 0], ["Cs", "4g", 0, 0.3311, 0], ["Y", "2d", 0, 0.5, 0.5], ["Th", "4h", 0, 0.1661, 0.5], ["Te", "4i", 0.239, 0, 0.7001], ["Te", "8j", 0.2303, 0.3358, 0.6987]], "relaxed_in": "r²SCAN+rVV10", "before_relaxation": {"source": "a calculated one from the Alexandria database", "space_group": "C2/m", "cell": {"a": 7.862, "b": 13.615, "c": 9.448, "beta": 106.1}, "sites": [["Cs", "2a", 0, 0, 0], ["Cs", "4g", 0, 0.3318, 0], ["Y", "2d", 0, 0.5, 0.5], ["Th", "4h", 0, 0.1663, 0.5], ["Te", "4i", 0.2369, 0, 0.6977], ["Te", "8j", 0.2301, 0.3353, 0.6968]]}}, "values": {"formation_energy_eV_per_atom": -1.482, "energy_above_hull_meV_per_atom": 22, "cohesive_energy_eV_per_atom": 4.35, "band_gap_eV": 0.0, "states_at_fermi_level_per_eV_per_atom": 0.53, "unenhanced_sommerfeld_coefficient_mJ_per_K2_per_mol_of_atoms": 1.26, "density_g_per_cm3": 6.04, "volume_Å3_per_atom": 39.37, "magnetic_order": "none", "formation_energy_with_spin_orbit_eV_per_atom": -1.477, "band_gap_with_spin_orbit_eV": 0.0, "states_at_fermi_level_with_spin_orbit_per_eV_per_atom": 0.52, "dimensions_of_bonding": 3, "is_polar": false, "nearest_neighbours_Å": {"Y–Te": 3.12, "Th–Te": 3.17, "Cs–Te": 3.74}, "neighbours": {"Cs1": "6 Te (4 at 3.74 and 2 at 3.77 Å)", "Cs2": "6 Te (2 at 3.74, 2 at 3.75 and 2 at 3.76 Å)", "Y": "6 Te at 3.12 Å [YTe₆ octahedron]", "Th": "6 Te at 3.17 Å [ThTe₆ octahedron]", "Te1": "1 Y at 3.12 Å, 2 Th at 3.17 Å and 3 Cs (2 at 3.75 and 1 at 3.77 Å)", "Te2": "1 Y at 3.12 Å, 2 Th at 3.17 Å and 3 Cs (2 at 3.74 and 1 at 3.76 Å)"}, "lowest_mixture_of_other_formulas": [{"formula": "Cs2ThTe3", "space_group": "C2/m", "share_of_atoms": 0.5, "formation_energy_eV_per_atom": -1.466, "structure_is_from": "Alexandria"}, {"formula": "CsYTe2", "space_group": "P6_3/mmc", "share_of_atoms": 0.333, "formation_energy_eV_per_atom": -1.673, "structure_is_by_analogy": true}, {"formula": "ThTe", "space_group": "Pm-3m", "share_of_atoms": 0.167, "formation_energy_eV_per_atom": -1.277, "structure_is_from": "the Materials Project"}], "energy_above_that_mixture_meV_per_atom": 22}, "notes_on_the_results": {"notes": ["Through its 6 Te, Y shares edges with 6 Th. Through its 6 Te, Th shares edges with 3 Y and 3 Th. That count leaves out Cs.", "No lower state came from starting with parallel or opposed spins."], "on_the_method": {"known_error": "On compounds with a large volume per atom in our tests, it missed measured formation enthalpies by 0.06 eV per atom and volumes by 1.7% on average. Its competing phases and elements may have used any of our builds. Put on one zero, their energies agreed within 0.13 meV per atom in nine of ten, but about one magnetic run in fifty ended in another state."}}, "run_times": {"relaxation_and_ground_state": ["The learned potential PET-MAD, first guess at the structure, which DFT may not use (12 atoms): 12 s on 4 vCPUs (AMD EPYC).", "Our DFT code, r²SCAN+rVV10 single point (12 atoms, 3×3×3 k-mesh, spin-polarised): 59 s on 4 vCPUs (Intel Xeon).", "Our DFT code, r²SCAN+rVV10 single point, 11 runs (light settings): from 10 s (12 atoms, 80 k-points) to 2.5 min (24 atoms, 42 k-points, spin-polarised) on 16 vCPUs (Intel Xeon), summing to 8.0 min.", "Our DFT code, r²SCAN+rVV10 relaxation, 2 runs (12 atoms): 31 s (192 k-points, 2 steps) and 40 s (80 k-points, 6 steps) on 16 vCPUs (Intel Xeon).", "Our DFT code, r²SCAN+rVV10 single point with band energies (12 atoms, 100 k-points, bands at 160 k-points): 28 s on 16 vCPUs (Intel Xeon).", "Our DFT code, r²SCAN+rVV10 single point with density of states (12 atoms, 45 k-points, 360-point k-mesh for the density of states): 31 s on 16 vCPUs (Intel Xeon).", "Our DFT code, r²SCAN+rVV10+SOC single point with density of states (12 atoms, 45 k-points, 360-point k-mesh for the density of states): 3.0 min on 16 vCPUs (Intel Xeon).", "Together these used 3.6 vCPU-hours."]}}